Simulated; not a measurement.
{"material": "amorphous Ge₄₉S₅₁", "nominal_atomic_percent": {"Ge": 49.0, "S": 51.0}, "how_its_cells_were_made": "A learned potential (a NEP) cooled 6 melts of about 100 atoms (starting temperature 1200 K) at 0.7 K/ps, under 0.3 GPa, and another, PET-MAD, annealed them. VASP, in r²SCAN+rVV10 without spin, then relaxed each glass's atoms and volume at 0 K. The melts were cooled under a load, which was chosen to bring six trial glasses near their measured densities. So fast a quench leaves more disorder than a real glass has, and the composition may really crystallise or unmix.", "cell": "Number 4 of 6. One cell's values scatter about the glass's.", "atoms_in_the_cell": {"Ge": 49, "S": 51}, "structure": {"method": "A learned potential's quench, last relaxed in r²SCAN+rVV10 by our DFT code.", "cubic_cell_side_angstrom": 13.307, "positions_angstrom": {"Ge": [[3.89, 0.15, 10.84], [2.28, 7.78, 2.79], [3.07, 2.41, 2.39], [11.05, 7.03, 6.11], [9.45, 10.73, 7.19], [4.37, 0.43, 3.28], [2.27, 2.94, 5.88], [8.23, 9.52, 12.21], [2.22, 11.58, 13.3], [1.7, 6.39, 12.82], [4.65, 9.21, 4.84], [10.54, 12.62, 1.18], [11.85, 13.08, 5.41], [1.83, 6.73, 6.1], [6.18, 3.33, 4.04], [6.4, 8.78, 8.68], [0.21, 4.77, 8.66], [6.28, 12.27, 10.38], [13.24, 10.9, 7.95], [10.27, 2.56, 2.61], [2.45, 0.06, 7.14], [1.99, 8.32, 9.69], [8.46, 8.09, 3.24], [9.87, 9.09, 5.31], [9.55, 3.07, 6.13], [0.99, 1.69, 12.84], [7.0, 10.68, 7.32], [6.47, 12.95, 13.3], [4.41, 7.46, 9.3], [11.97, 4.21, 12.95], [8.26, 8.14, 10.18], [8.54, 1.15, 7.67], [10.59, 10.78, 9.46], [0.02, 9.35, 4.12], [5.89, 6.12, 6.35], [1.47, 10.77, 5.68], [2.93, 3.22, 12.41], [0.68, 1.66, 2.08], [9.94, 9.72, 0.66], [10.03, 5.16, 4.78], [7.09, 5.7, 12.33], [10.25, 4.86, 10.08], [2.69, 11.94, 3.75], [12.44, 1.99, 8.16], [7.44, 13.0, 4.17], [9.66, 3.0, 0.24], [9.76, 2.44, 10.77], [6.51, 3.14, 11.93], [4.55, 9.13, 12.43]], "S": [[1.14, 13.02, 11.77], [5.19, 6.93, 11.41], [5.98, 12.5, 2.31], [13.01, 7.18, 4.82], [7.59, 2.21, 10.14], [8.07, 5.83, 10.11], [11.51, 4.27, 3.32], [11.18, 5.21, 7.99], [8.86, 11.33, 1.89], [0.69, 4.52, 6.25], [1.51, 1.01, 5.11], [4.06, 13.24, 13.13], [3.24, 9.52, 6.52], [0.97, 8.2, 11.7], [4.51, 2.53, 10.89], [5.14, 10.31, 10.34], [4.22, 5.74, 7.89], [5.1, 7.04, 4.43], [0.3, 5.29, 0.87], [5.58, 1.09, 5.08], [8.53, 11.45, 10.92], [6.18, 12.59, 8.08], [3.09, 2.28, 7.79], [9.59, 12.8, 6.16], [11.39, 5.98, 11.61], [1.24, 12.57, 2.04], [7.55, 7.33, 7.06], [0.63, 7.31, 8.18], [3.38, 3.89, 4.16], [8.24, 5.77, 3.62], [3.34, 7.05, 0.87], [6.47, 10.52, 5.12], [11.74, 11.0, 0.2], [6.51, 9.5, 0.3], [11.74, 2.12, 5.92], [8.56, 2.18, 4.11], [0.33, 13.24, 8.3], [6.47, 3.99, 6.25], [10.33, 8.45, 9.45], [10.33, 0.86, 12.9], [12.96, 2.81, 11.42], [11.32, 0.47, 3.03], [6.88, 1.91, 0.46], [4.08, 3.79, 0.93], [11.36, 10.41, 4.17], [1.7, 10.52, 9.42], [2.41, 5.06, 11.21], [3.77, 9.9, 2.89], [0.54, 9.05, 1.98], [10.48, 1.0, 9.08], [10.22, 7.82, 1.72]]}}, "density": {"method": "The volume that VASP's r²SCAN+rVV10 gave after the learned potential's quench.", "known_error": "It was about 4% under the measured density in 32 chalcogenide glasses and films.", "g_per_cm3": 3.66}, "thermal_conductivity": {"method": "Calculated by the harmonic theory of Allen and Feldman, in r²SCAN+rVV10 without spin, by our plane-wave PAW DFT code. That relaxed the cell's atoms again at its volume, to 0.003 eV/Å, and found its force constants by perturbation theory, at 300 eV and Γ. They were interpolated to 4×4×4 wavevectors, with the long-ranged forces of the Born charges. A mode's diffusivity sums its couplings to the others by the heat flux, and we gave that sum's delta function a Gaussian's standard deviation of 0.56 meV, which is four spacings of the lower half of the modes. The modes have Bose–Einstein statistics, and the structure is frozen at every temperature. Anharmonicity, the long free paths of sound waves, any electrons' heat and a film's interfaces are left out.", "known_error": "It usually reads low, and it failed its check on changes. For about 35 chalcogenide glasses and films at room temperature, it gave a median of about 0.75 of the measured value, and 0.6 to 1.15 for eight in ten. Most bulk selenides read about 0.7, as did Ge₂Sb₂Te₅, the best-measured film, while one laboratory's films and two Te-rich glasses mostly read high. It followed the changes among bulk Ge–Ga–Se glasses, but among like tellurides it did worse than assuming none. Other temperatures are unchecked, and many such glasses soften or crystallise below 600 K.", "at_300_k_w_per_m_k": 0.264, "along_x_y_and_z_at_300_k_w_per_m_k": [0.258, 0.281, 0.251], "by_temperature_w_per_m_k": {"100 K": 0.212, "150 K": 0.238, "200 K": 0.252, "250 K": 0.259, "300 K": 0.264, "400 K": 0.268, "500 K": 0.27, "600 K": 0.272}}, "dielectric_response": {"method": "Perturbation theory in r²SCAN+rVV10 by our DFT code, on one shifted k-point, with the ions' part from the harmonic modes at Γ. One soft mode can dominate that part in a cell.", "known_error": "These weren't checked against measurements, and defect levels in a quenched cell's gap can inflate them. In 99 chalcogenide cells the electronic constant was a median 6% above that of a method in VASP, and the static one 9%. In this cell, the program warned that the k-points may be too few for this response.", "electronic_dielectric_constant": 11.0, "static_dielectric_constant": 24.9, "mean_born_charges_e": {"Ge": 2.2, "S": -2.11}}, "run_times": ["r²SCAN+rVV10 relaxation, perturbation theory with a field and Allen–Feldman sums in our DFT code (100 atoms): 520 s on 16 vCPUs (AMD EPYC)."]}